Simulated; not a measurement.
{"step": "cyclo[C(CH(CH3)2)CHCHC(CH3)(O)CHCH]* + O* → cyclo[C(CH(CH3)2)CHCC(CH3)(O)CHCH]* + OH*", "face": "Ru(10-15)", "about": "Part of a network of reactions for the thermal atomic layer deposition of Ru on itself. The slab was cut from the crystal at rev-vdW-DF2's lattice (a = 2.711, c = 4.276 Å), and is 7.2 Å thick, with its lowest 50% of atoms held. It has narrow (0001) terraces, between steps of both close-packed sorts. In rev-vdW-DF2's tests of this slab with Cl, CO and an adatom, a finer k-mesh than the energies' moved an energy of adsorption by up to 0.01 eV (0.6%), a wider cell (where the site was the same) by 0.01 eV (0.6%), and more held layers by 0.13 eV (7.0%), where the percentages are of those energies' mean size.", "method": "Plane-wave PAW DFT in our DFT code. rev-vdW-DF2 made the structures and vibrations, from starts that learned potentials proposed, and r²SCAN+rVV10, optB88-vdW and RPBE are single points on those structures. optB88-vdW is close kin to rev-vdW-DF2, so their agreement shows little, and RPBE has no dispersion, so it binds large fragments too weakly. A star marks what is adsorbed. Each fragment is alone in its cell on a clean face, where a film that grows is crowded and rough. Energies are electronic, with no zero-point energy unless they say so. The slab is Ru100, with its lowest 50 atoms held, in a cell of 1.69 nm² by 25 Å, with a dipole correction. Its k-mesh is 2×2 shifted for structures and 2×2 shifted for energies, which are extrapolated from a Gaussian smearing of 0.2 eV. Each energy had a search for lower electronic states. rev-vdW-DF2's also tested for a magnet, and the other methods have spin only where it found one. Wavenumbers are with the slab held still, so by the reduced mass the stretch of a bond to one of its atoms is too low, by up to about half where that atom is much the lighter. Reactants and products are each at their lowest found, and apart, from runs that aren't among those timed here. Atoms count as bonded within 1.22 times the sum of their covalent radii plus 0.1 Å, and hollows of different stacking aren't told apart.", "search": "The learned potential PET-MAD began 18 scans and 40 guesses with the bonds half made, and refined the lowest, which it also tried at 24 other places. Another learned potential climbed from 32 copies of the lowest tops. DFT tried 2 of the lowest paths, and a lower one may exist. Moves between sites and conformers are taken to be faster than the step. One calculator jumped between all these structures, which is the likely cause of any warning on its trajectory's energy.", "known_errors": ["Against 15 barriers of small molecules on Ru, Rh, Ir and NiAl, derived from measurements (three are those of functionals that match molecular beams, one of them RPBE), the mean absolute error was 0.41 eV (46% of the mean size) in rev-vdW-DF2, 0.50 (55%) in r²SCAN+rVV10, 0.35 (39%) in optB88-vdW and 0.16 (18%) in RPBE. On average rev-vdW-DF2 put the 7 from the gas 0.56 eV (77%) too low, the 5 splittings on the surface 0.29 eV (31%) too low and the 3 recombinations 0.28 eV (22%) too high. In rev-vdW-DF2, 29 differences between them of over 0.2 eV (0.87 on average) were 58% off, and 86% had the right sign. So rev-vdW-DF2 missed our pass mark (0.2 eV and 25%, with differences under 50% off and 85% right in sign). RPBE met it. Trends between faces are barely tested. No measured case had a halogen, a precursor or a large ligand, or was on Mo or a silicide.", "A random 162 steps were searched again on PET-MAD alone, about three times as hard and from another seed. In rev-vdW-DF2 its top was over 0.1 eV lower (about 14% of a typical barrier) in 24, and that much higher in 11. Only 10 of the lower ones were converged saddles that lead to the products, and those were at most 0.5 eV lower.", "As a test of the program alone, VASP made r²SCAN+rVV10 single points on the same structures for 1099 steps of smaller fragments without spin. Its barriers differed from our DFT code's by a mean 0.004 eV (0.6% of their mean size), and by at most 0.03."], "outcome": "The top is a saddle that was converged on DFT's forces, with a negative curvature along its mode. DFT relaxations from its two sides gave the structures before and after it. Those could stop at 0.05 eV/Å, so either may be a shelf and no true minimum.", "top_above_the_reactants_eV": {"rev-vdW-DF2": 1.73, "r²SCAN+rVV10": 1.77, "optB88-vdW": 1.84, "RPBE": 2.09, "range": "0.36 eV, 19% of their mean size (0.11 eV without RPBE)"}, "reaction_energy_eV": {"rev-vdW-DF2": 0.26, "r²SCAN+rVV10": 0.18, "optB88-vdW": 0.35, "RPBE": 0.6, "range": "0.42 eV, 121% of their mean size (0.17 eV without RPBE)", "signs": "agree"}, "rates": {"about": "By transition-state theory, at kT/h over the highest in free energy of the top and the two sides, with no tunnelling, diffusion or count of equivalent paths. Where two fragments meet, a constant is per site, and is to be multiplied by both coverages. The adsorbate's atoms vibrate harmonically on a rigid slab, with imaginary modes and those under 50 cm⁻¹ raised to that, which understates the entropy of what is loosely bound.", "°C": [200, 300, 400], "forward": {"rev-vdW-DF2_zero_point_change_to_the_top_eV": -0.16, "rev-vdW-DF2_prefactor_over_the_top_at_300_°C_per_s": "2.3e+12", "log10_rate_constant_per_s": {"rev-vdW-DF2": [-4.4, -1.4, 0.7], "r²SCAN+rVV10": [-4.8, -1.8, 0.4], "optB88-vdW": [-5.6, -2.4, -0.2], "RPBE": [-8.3, -4.6, -2.1], "range": [3.9, 3.2, 2.8], "range_without_RPBE": [1.2, 1.0, 0.9]}}, "backward": {"rev-vdW-DF2_zero_point_change_to_the_top_eV": -0.11, "rev-vdW-DF2_prefactor_over_the_top_at_300_°C_per_s": "5.3e+12", "log10_rate_constant_per_s": {"rev-vdW-DF2": [-1.8, 0.8, 2.6], "r²SCAN+rVV10": [-3.1, -0.3, 1.7], "optB88-vdW": [-2.0, 0.6, 2.4], "RPBE": [-2.0, 0.6, 2.5], "range": [1.3, 1.1, 0.9], "range_without_RPBE": [1.3, 1.1, 0.9]}}}, "in_rev-vdW-DF2": {"apart": {"cyclo[C(CH(CH3)2)CHCHC(CH3)(O)CHCH]*": "C to 1 Ru (×5); O to 2 Ru", "O*": "O to 2 Ru", "cyclo[C(CH(CH3)2)CHCC(CH3)(O)CHCH]*": "H to 1 Ru; C to 1 Ru (×3); C to 2 Ru (×2); O to 2 Ru", "OH*": "O to 2 Ru"}, "along_the_path": {"before": {"eV_against_the_top_on_the_structures_mesh": -0.47, "parting_C14–H15_Å": 1.14, "forming_H15–O26_Å": 2.08, "bonded": "C to 1 Ru (×3); C to 2 Ru (×2); H to 1 Ru; O to 2 Ru (×2)"}, "top": {"eV_against_the_top_on_the_structures_mesh": 0.0, "parting_C14–H15_Å": 1.38, "forming_H15–O26_Å": 1.35, "bonded": "C to 1 Ru (×4); C to 2 Ru; H to 1 Ru; O to 2 Ru (×2)"}, "after": {"eV_against_the_top_on_the_structures_mesh": -1.1, "parting_C14–H15_Å": 2.66, "forming_H15–O26_Å": 0.98, "bonded": "C to 1 Ru (×4); C to 2 Ru; O to 2 Ru (×2)"}}, "at_the_top": {"bonds_to_the_slab_Å": {"C11–Ru(s)": [2.19], "C12–Ru(s)": [2.34], "C14–Ru(s)": [2.16, 2.2], "H15–Ru(s)": [1.89], "O21–Ru(s)": [2.04, 2.14], "C22–Ru(s)": [2.17], "C24–Ru(s)": [2.33], "O26–Ru(s)": [1.91, 2.23]}, "own_bonds_Å": {"C1–C5": 1.54, "C5–C7": 1.53, "C5–C11": 1.53, "C11–C12": 1.44, "C12–C14": 1.47, "C14–H15": 1.38, "C14–C16": 1.53, "C16–C17": 1.53, "C16–O21": 1.45, "C16–C22": 1.52, "C11–C24": 1.47, "C22–C24": 1.44}, "bader_charge_e": -1.7, "bader_charges_e": {"C1": 0.02, "C5": 0.08, "C7": 0.01, "C11": -0.09, "C12": -0.13, "C14": -0.39, "C16": 0.49, "C17": 0.01, "O21": -0.97, "C22": -0.11, "C24": -0.16, "O26": -0.89}, "work_function_eV": {"clean": 4.87, "with_it": 4.37}, "d_band_centre_of_the_bonded_atoms_when_clean_eV": -1.44, "largest_move_of_a_slab_atom_Å": 0.13, "wavenumbers_cm-1": "1441i 61 89 111 132 151 164 188 202 205 220 239 259 274 299 324 340 368 382 427 470 497 516 538 548 571 581 632 685 730 774 843 852 859 872 898 918 929 952 990 1026 1037 1072 1077 1092 1129 1145 1157 1191 1241 1273 1296 1321 1328 1340 1344 1358 1375 1378 1416 1425 1429 1432 1447 1450 2678 2858 2890 2932 2935 2954 2971 2997 2999 3007 3012 3019 3027", "structure_Å": "C1 0.00 0.00 3.77; H2 0.93 0.55 3.56; H3 0.26 -0.97 4.21; H4 -0.56 0.57 4.53; C5 -0.85 -0.19 2.50; H6 -1.07 0.81 2.09; C7 -2.17 -0.85 2.87; H8 -2.77 -0.19 3.50; H9 -2.02 -1.80 3.41; H10 -2.80 -1.14 1.98; C11 -0.02 -0.91 1.43; C12 1.09 -0.18 0.89; H13 1.04 0.91 1.04; C14 2.43 -0.75 0.71; H15 2.99 0.35 1.35; C16 2.72 -2.10 1.38; C17 3.27 -1.91 2.80; H18 2.55 -1.36 3.43; H19 4.21 -1.34 2.77; H20 3.46 -2.89 3.26; O21 3.72 -2.85 0.66; C22 1.48 -2.96 1.37; H23 1.62 -3.95 1.84; C24 0.18 -2.37 1.47; H25 -0.60 -2.98 1.99; O26 3.35 1.64 1.49; Ru(s) -0.56 -0.70 -0.69; Ru(s) 2.07 -0.80 -1.41; Ru(s) 4.15 0.33 -0.14; Ru(s) 3.35 -3.22 -1.41; Ru(s) 5.42 -2.08 -0.17; Ru(s) 0.73 -3.13 -0.66; Ru(s) 2.90 2.66 -0.06"}}, "notes": ["Whatever has over nine atoms other than H is in a wider cell than the rest. Each energy is taken against its own cell's clean slab."], "run_times": ["a search for a fragment's poses with the learned potential PET-MAD (125 atoms): 856 s on 16 vCPUs (AMD EPYC).", "a search for a step's saddles with the learned potential PET-MAD (126 atoms): 2,376 s on 16 vCPUs (Intel Xeon).", "rev-vdW-DF2 search for a saddle and its ends in our DFT code, with the learned potential PET-MAD choosing the steps, 2 runs (126 atoms): 747 to 1,543 s each on 16 vCPUs (AMD EPYC, Intel Xeon).", "rev-vdW-DF2 relaxation of a slab in our DFT code (100 atoms): 60 s on 16 vCPUs (AMD EPYC).", "rev-vdW-DF2 single point on a slab in our DFT code, with a search for lower electronic states, 3 runs (100 to 126 atoms): 44 to 1,139 s each on 16 vCPUs (AMD EPYC, Intel Xeon).", "r²SCAN+rVV10 single point on a slab in our DFT code, with a search for lower electronic states, 2 runs (100 to 126 atoms): 226 to 346 s each on 16 vCPUs (AMD EPYC).", "optB88-vdW single point on a slab in our DFT code, with a search for lower electronic states, 2 runs (100 to 126 atoms): 54 to 341 s each on 16 vCPUs (AMD EPYC, Intel Xeon).", "RPBE single point on a slab in our DFT code, with a search for lower electronic states, 2 runs (100 to 126 atoms): 52 to 59 s each on 16 vCPUs (AMD EPYC, Intel Xeon).", "searches for saddles and their ends with a learned potential, and not DFT (126 atoms): 17 s on one shared H100.", "rev-vdW-DF2 force constants of an adsorbate by finite differences in our DFT code, 5 runs (126 atoms): 1,106 to 4,588 s each on 16 vCPUs (AMD EPYC, Intel Xeon)."]}